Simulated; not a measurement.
{"formula": "Ba2La4Bi3N2", "space_group": "I4/mmm", "property": "Bader charges", "method": {"name": "r²SCAN+rVV10, with Bader's analysis of the density", "program": "our DFT code", "known_error": "In our tests on over 100 crystals, our DFT code's and VASP's mean charges of an element differed by 0.01 e in the median, and by about 0.3 e at most, in perchlorates, where our DFT code's match a calculation with all the electrons."}, "notes": ["A Bader charge is not an oxidation state: in a salt it's usually smaller, and in an alloy it also counts how the atoms share the space.", "Our own script averages the atoms' charges, and gives any maximum of the density on a bond between two like atoms of a non-metal or metalloid to those atoms.", "Electrons between the atoms, as in an electride, count as an atom's unless the density has a maximum there.", "The values leave out spin–orbit coupling."], "structure": {"cell": {"a": 5.031, "c": 27.68}, "sites": [["Ba", "4e", 0, 0, 0.3052], ["La", "8g", 0, 0.5, 0.0825], ["Bi", "2a", 0, 0, 0], ["Bi", "4e", 0, 0, 0.1703], ["N", "4e", 0, 0, 0.4046]], "relaxed_in": "r²SCAN+rVV10", "starting_structure": "a calculated one from the Alexandria database"}, "values": {"mean_charges_e": {"Ba": 1.28, "La": 1.54, "Bi": -1.73, "N": -1.78}, "mean_basin_volumes_Å3": {"Ba": 30.7, "La": 23.6, "Bi": 51.9, "N": 19.2}}, "ground_state": {"method": "r²SCAN+rVV10", "program": "our DFT code", "energy_above_hull_meV_per_atom": 81, "magnetic_order": "none"}, "run_times": {"this_property": ["Our DFT code, r²SCAN+rVV10 single point with Bader charges (11 atoms, 256 k-points): 79 s on 4 vCPUs (Intel Xeon)."]}}